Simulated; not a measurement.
{"material": "amorphous Ga₄₂Si₃₀W₂₀In₈ oxide", "nominal_atomic_percent": {"Ga": 14.24, "In": 2.71, "O": 66.1, "Si": 10.17, "W": 6.78}, "how_its_cells_were_made": "The learned potential PET-MAD-S 1.6 cooled 6 melts of about 102 atoms (starting temperature 3400 to 4000 K) at 76 to 87 K/ps, with its pressure corrected to DFT's, to 45% of their starting temperature, and then to 300 K in a few ps. VASP, in r²SCAN+rVV10 without spin, then relaxed each glass's atoms and volume at 0 K. Springs kept the hot anions from pairing. So fast a quench leaves more disorder than a real glass has, and the composition may really crystallise or unmix.", "cell": "Number 1 of 6. One cell's values scatter about the glass's.", "atoms_in_the_cell": {"Ga": 15, "In": 3, "O": 68, "Si": 10, "W": 7}, "structure": {"method": "A learned potential's quench, last relaxed in r²SCAN+rVV10 by our DFT code.", "cubic_cell_side_angstrom": 11.272, "positions_angstrom": {"Ga": [[4.64, 2.88, 8.33], [7.18, 2.24, 6.0], [4.29, 4.94, 2.08], [3.1, 8.0, 2.69], [7.21, 10.64, 5.36], [2.19, 10.42, 1.75], [3.49, 10.18, 9.25], [2.69, 7.56, 10.88], [8.39, 7.19, 2.06], [7.59, 4.61, 3.6], [0.85, 0.96, 4.43], [6.18, 10.68, 10.8], [5.27, 4.69, 5.38], [5.75, 2.29, 3.31], [1.75, 0.94, 7.14]], "In": [[8.86, 1.93, 2.88], [10.78, 9.57, 3.12], [1.27, 8.75, 7.73]], "O": [[6.96, 10.72, 1.17], [0.33, 0.19, 10.4], [2.57, 3.52, 3.56], [6.0, 9.87, 4.22], [6.16, 0.54, 6.45], [2.55, 5.81, 5.1], [7.78, 6.37, 3.51], [2.51, 0.79, 1.09], [6.98, 9.2, 6.68], [1.72, 2.43, 10.73], [4.65, 1.69, 4.66], [0.8, 2.12, 8.25], [0.4, 9.82, 1.13], [5.03, 1.69, 1.61], [3.84, 10.67, 5.58], [5.86, 5.43, 1.4], [9.3, 10.48, 0.09], [9.46, 2.33, 0.92], [9.31, 11.23, 2.61], [6.42, 2.75, 7.84], [6.39, 5.3, 10.12], [5.05, 4.2, 3.59], [11.26, 7.0, 7.96], [3.83, 1.44, 7.31], [0.26, 0.17, 6.02], [3.41, 3.68, 1.01], [9.36, 3.96, 3.83], [3.83, 3.79, 6.2], [6.97, 4.0, 5.37], [1.92, 2.0, 5.58], [4.38, 10.88, 10.69], [6.94, 0.59, 9.51], [10.55, 3.58, 10.35], [10.89, 9.04, 5.05], [2.96, 6.2, 2.3], [4.88, 9.52, 8.22], [2.89, 8.74, 1.01], [3.79, 8.15, 4.49], [4.08, 6.52, 10.52], [7.53, 7.18, 0.47], [8.99, 10.77, 5.64], [1.25, 6.45, 0.22], [5.62, 6.93, 8.36], [0.41, 4.67, 2.65], [2.83, 7.77, 6.89], [0.41, 4.18, 5.24], [8.63, 1.93, 7.09], [1.19, 10.88, 3.32], [7.36, 1.31, 4.35], [1.13, 7.8, 2.95], [8.02, 3.24, 9.98], [8.86, 8.94, 2.25], [11.06, 2.19, 3.57], [4.27, 4.62, 8.65], [10.79, 8.83, 10.14], [2.32, 8.75, 9.58], [7.18, 3.16, 2.54], [10.61, 9.58, 7.6], [8.32, 7.73, 8.33], [4.98, 6.37, 5.86], [9.78, 6.2, 10.08], [8.36, 4.77, 0.64], [10.28, 6.75, 1.77], [6.88, 9.24, 9.86], [3.66, 9.95, 2.93], [4.37, 2.2, 10.06], [9.63, 1.35, 9.37], [2.17, 10.72, 8.05]], "Si": [[10.84, 10.17, 11.05], [4.6, 0.8, 5.99], [4.42, 9.76, 4.35], [9.1, 3.53, 11.21], [10.93, 3.79, 3.85], [10.4, 10.17, 6.11], [5.01, 5.8, 9.42], [3.52, 7.01, 5.71], [6.99, 5.67, 0.3], [8.49, 10.36, 1.5]], "W": [[9.96, 7.54, 9.05], [0.71, 6.34, 1.92], [2.3, 3.92, 5.18], [0.21, 2.01, 9.93], [7.98, 1.85, 8.8], [6.42, 8.58, 8.24], [3.7, 2.01, 0.45]]}}, "density": {"method": "The volume that VASP's r²SCAN+rVV10 gave after the learned potential's quench.", "known_error": "It was 4% from the measured density (root mean square) in 45 oxide glasses and dense films.", "g_per_cm3": 4.69}, "thermal_conductivity": {"method": "Calculated by the harmonic theory of Allen and Feldman, in r²SCAN+rVV10 without spin, by our plane-wave PAW DFT code. That relaxed the cell's atoms again at its volume, to 0.003 eV/Å, and found its force constants by perturbation theory, at 500 eV and Γ. They were interpolated to 4×4×4 wavevectors, with the long-ranged forces of the Born charges. A mode's diffusivity sums its couplings to the others by the heat flux, and we gave that sum's delta function a Gaussian's standard deviation of 1.2 meV, which is four spacings of the lower half of the modes. The modes have Bose–Einstein statistics, and the structure is frozen at every temperature. Anharmonicity, the long free paths of sound waves, any electrons' heat and a film's interfaces are left out.", "known_error": "It usually reads low, and it failed its check on films. For about 55 bulk oxide glasses at room temperature, it gave a median 0.8 of the measured value, and 0.65 to 1.1 for eight in ten. About a quarter of those were measured as diffusivities, which we multiplied by our own heat capacities. For 19 oxide and nitride films the median was 0.8 too, but that range was 0.5 to 1.6, and it predicted the changes between one laboratory's films no better than assuming none. In–Zn and In–Ga–Zn oxides read 0.45 to 0.75, and no oxide of Hf or Zr could be checked. Other temperatures are nearly unchecked, and the cold values can be much lower still, as Si₃N₄'s was at 100 K.", "at_300_k_w_per_m_k": 0.592, "along_x_y_and_z_at_300_k_w_per_m_k": [0.619, 0.581, 0.575], "by_temperature_w_per_m_k": {"100 K": 0.352, "150 K": 0.45, "200 K": 0.513, "250 K": 0.558, "300 K": 0.592, "400 K": 0.637, "500 K": 0.666, "600 K": 0.684}}, "dielectric_response": {"method": "Perturbation theory in r²SCAN+rVV10 by our DFT code, on a shifted 2×2×2 mesh, with the ions' part from the harmonic modes at Γ. One soft mode can dominate that part in a cell.", "known_error": "These weren't themselves checked against measurements. In 356 oxide cells both constants were a median 2% above those of a method in VASP, whose static constant erred by about 25% against measured oxides. That one was 1.6 to 1.8 times too high for five of nine films with much La or Zr, and only 0.4 to 0.6 of the four highest measured constants, those of Nb₂O₅, SrTa₂O₆, LaLuO₃ and a bismuth borate.", "electronic_dielectric_constant": 3.14, "static_dielectric_constant": 9.15, "mean_born_charges_e": {"Ga": 3.05, "In": 3.25, "O": -1.84, "Si": 3.4, "W": 5.09}}, "run_times": ["r²SCAN+rVV10 relaxation, perturbation theory with a field and Allen–Feldman sums in our DFT code (103 atoms): 628 s on 16 vCPUs (AMD EPYC)."]}